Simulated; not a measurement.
{"formula": "Mn2VSbO6", "space_group": "P2_1/c", "property": "relaxed structure and formation energy", "method": {"name": "r²SCAN+U (U = 1.7 eV on Mn and 1 eV on V)", "program": "dft", "known_error": "On oxides and halides with a U in our tests, it missed measured formation enthalpies by 0.03 eV per atom and volumes by 1% on average. Its competing phases and elements may have used any of our builds. Put on one zero, their energies agreed within 0.13 meV per atom in nine of ten, but about one magnetic run in fifty ended in another state."}, "notes": ["A learned potential took the relaxation's first steps, and DFT finished it. No distortion of lower symmetry was looked for, except any that an order of spins or orbitals brings, so the crystal may be unstable against one.", "The values with spin–orbit coupling rest on a further run, with no atom moved and the spins started along c. All the others leave it out.", "The hull is built from a list of measured and predicted phases of these elements, in the same method. Most of those were relaxed by a learned potential and then loosely by DFT, which in a few left the potential's cell as it was.", "The energies of the metals with a U, and of O₂, F₂ and Cl₂, each have a shift that is fitted to measured formation enthalpies.", "A label such as O1 counts that element's sites, in the structure's order.", "The formation energy is relative to Mn's fitted energy, V's fitted energy, rhombohedral Sb and O₂'s fitted energy.", "Our list of phases has no other structure of this formula, so none was compared.", "Its gap is called direct or indirect in the zone of the magnetic cell, which is twice as large as the crystal's primitive cell and folds its bands.", "In our tests on oxides, the gap in r²SCAN with a U missed measured ones by 0.5 eV on average, and was about as often too wide as too narrow.", "r²SCAN+U can choose the wrong magnetic order, or give one to a crystal that really has none."], "caution": "Some of these results are doubtful; see the notes after them.", "values": {"formation_energy_eV_per_atom": -2.045, "energy_above_hull_meV_per_atom": 35, "band_gap_eV": 1.58, "gap_is_direct": true, "least_direct_gap_eV": 1.58, "density_g_per_cm3": 5.8, "volume_Å3_per_atom": 10.83, "magnetic_order": "antiferromagnetic", "kind_of_order_is_decided_in_this_method": true, "net_moment_μB_per_formula_unit": 0.0, "formation_energy_with_spin_orbit_eV_per_atom": -2.041, "band_gap_with_spin_orbit_eV": 1.58, "dimensions_of_bonding": 3, "is_polar": false, "nearest_neighbours_Å": {"Sb–O": 1.98, "V–O": 1.98, "Mn–O": 2.13}, "neighbours": {"Mn": "8 O (4 at 2.13 to 2.22 and 4 at 2.50 to 2.84 Å) [1 more O at 3.24 Å]", "V": "6 O (2 at 1.98, 2 at 2.01 and 2 at 2.11 Å) [VO₆ octahedron, angles 86 to 94°]", "Sb": "6 O (2 at 1.98, 2 at 1.99 and 2 at 2.00 Å) [SbO₆ octahedron]", "O1": "1 V at 1.98 Å, 1 Sb at 1.98 Å and 3 Mn (1 at 2.15, 1 at 2.57 and 1 at 2.66 Å)", "O2": "1 Sb at 1.99 Å, 1 V at 2.01 Å and 3 Mn (1 at 2.13, 1 at 2.50 and 1 at 2.84 Å)", "O3": "1 Sb at 2.00 Å, 1 V at 2.11 Å and 2 Mn at 2.13 and 2.22 Å"}, "shortest_distances_of_other_pairs_Å": {"Mn–V": 3.08, "Mn–Sb": 3.12, "Mn–Mn": 3.66, "V–Sb": 3.75}, "lowest_mixture_of_other_formulas": [{"formula": "Mn3V2O8", "space_group": "Cmce", "share_of_atoms": 0.65, "formation_energy_eV_per_atom": -2.3, "structure_is_from": "the Materials Project"}, {"formula": "MnSb2O4", "space_group": "P4_2/mbc", "share_of_atoms": 0.35, "formation_energy_eV_per_atom": -1.671, "structure_is_from": "the Materials Project"}], "energy_above_that_mixture_meV_per_atom": 35}, "structure": {"cell": {"a": 5.228, "b": 5.379, "c": 9.242, "beta": 123.56}, "sites": [["Mn", "4e", 0.2328, 0.0488, 0.7454], ["V", "2a", 0, 0, 0], ["Sb", "2d", 0.5, 0, 0.5], ["O", "4e", 0.1294, 0.1905, 0.4413], ["O", "4e", 0.2426, 0.6954, 0.4304], ["O", "4e", 0.3784, 0.06, 0.2567]], "relaxed_in": "r²SCAN+U (U = 1.7 eV on Mn and 1 eV on V)", "before_relaxation": {"source": "a calculated one from the Open Quantum Materials Database", "space_group": "P2_1/c", "cell": {"a": 5.25, "b": 5.419, "c": 9.259, "beta": 124.12}, "sites": [["Mn", "4e", 0.2364, 0.0517, 0.7487], ["V", "2a", 0, 0, 0], ["Sb", "2d", 0.5, 0, 0.5], ["O", "4e", 0.1248, 0.1875, 0.4377], ["O", "4e", 0.2481, 0.6925, 0.4319], ["O", "4e", 0.3777, 0.0601, 0.2542]]}}, "notes_on_the_results": {"notes": ["Through its 8 O, Mn shares faces with 1 V and 1 Sb, edges with 4 Mn, 2 V and 2 Sb, and corners with 6 Mn, 1 V and 1 Sb. Through its 6 O, V shares faces with 2 Mn, edges with 4 Mn, and corners with 2 Mn and 6 Sb. Through its 6 O, Sb shares faces with 2 Mn, edges with 4 Mn, and corners with 2 Mn and 6 V.", "Occupations of the d shells' natural orbitals, out of 1 for each spin, with U = 1.7 eV on Mn and 1 eV on V: Mn, majority 1.00 × 2, 0.99 × 3 and minority 0.08, 0.07, 0.04, 0.03 × 2; V, majority 0.98 × 2, 0.26, 0.21, 0.15 and minority 0.22, 0.19, 0.11, 0.07 × 2.", "The electrons with a U may settle in several states, and this is the lowest that a search found in this cell."]}, "run_times": {"relaxation_and_ground_state": ["r²SCAN+U single point, 9 runs (spin-polarised): from 16 s (40 atoms, 12 k-points, light settings) to 31 s (20 atoms, 36 k-points) on 4 vCPUs (AMD EPYC), summing to 3.5 min.", "r²SCAN+U single point, 21 runs (spin-polarised): from 9 s (20 atoms, 48 k-points, light settings) to 86 s (20 atoms, 192 k-points) on 16 vCPUs (AMD EPYC), summing to 6.9 min.", "r²SCAN+U search for the lowest filling of the orbitals, 2 runs (spin-polarised, light settings): 29 s (40 atoms, 9 k-points) and 2.8 min (20 atoms, 12 k-points) on 4 vCPUs (AMD EPYC).", "r²SCAN+U relaxation, 3 runs (spin-polarised): from 19 s (20 atoms, 36 k-points, 6 steps) to 83 s (20 atoms, 192 k-points, 5 steps) on 16 vCPUs (AMD EPYC), summing to 2.9 min.", "r²SCAN+U single point with band energies, 4 runs (40 atoms, spin-polarised): from 28 s (18 k-points, bands at 12 k-points) to 79 s (96 k-points, bands at 72 k-points) on 16 vCPUs (AMD EPYC), summing to 3.8 min.", "r²SCAN+U+SOC single point with band energies (40 atoms, 18 k-points, bands at 12 k-points): 6.1 min on 16 vCPUs (AMD EPYC).", "Together these used 5.7 vCPU-hours."]}}